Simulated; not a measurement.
{"formula": "Ca2In6Sn", "space_group": "P-3m1", "property": "optical response and colour of a metal", "method": {"name": "r²SCAN", "program": "dft", "known_error": "In our tests on 21 metals, its reflectance near 633 nm missed the measured one by 4 percentage points in the median, but by 19 to 28 in copper, TiN and AuAl₂, and in an earlier test by 38 in VN."}, "notes": ["The spectrum is that of independent particles, without local fields or spin–orbit coupling. The free electrons' damping isn't calculated, but taken as 0.1 eV. The transitions between bands are smeared by 0.1 eV, and their lifetimes, which would smooth peaks and dips, are left out.", "A reflectance is a flat surface's at normal incidence, and the colour is that of its mirror reflection in daylight. They and ε are means over polarisations. The film is free-standing and has that mean ε, and the sunlight is AM1.5G. The sphere is far smaller than the wavelength, and a value for a range is a mean over photon energy. The dip is the lowest clear local minimum from 390 to 750 nm, and its place is only rough.", "The lowest plasmon is taken as the first energy at which ε₁ rises through zero with an ε₂ under 2, or under 5 if that zero is sharp. The strongest peak of energy loss can lie far higher. Over 8 eV ε₁ often grazes zero, so the plasmon can be many eV wide, and another zero could have counted. Its energy hasn't been tested against measurement.", "The remaining notes are on the crystal's structure and ground state.", "r²SCAN puts grey tin, the reference for Sn, about 0.1 eV per atom too far below white tin, the metal (against the real difference in Mehl et al., arXiv:2010.07168). So a metal's formation energy can be about 0.1 eV too high for each Sn atom, as our fit to measured intermetallics also finds, with a wide scatter. That changes its energy above the hull only where elemental Sn is a competing phase."], "structure": {"cell": {"a": 6.636, "c": 6.477}, "sites": [["Ca", "2d", "1/3", "2/3", 0.1367], ["In", "6i", 0.1811, 0.8189, 0.6685], ["Sn", "1a", 0, 0, 0]], "relaxed_in": "r²SCAN", "starting_structure": "a calculated one from the Alexandria database"}, "values": {"unscreened_plasma_energy_of_free_electrons_eV": 4.95, "least_unscreened_plasma_energy_over_polarisations_eV": 4.02, "polarisation_of_plasmon_and_onset": "across c", "lowest_plasmon_eV": 11.32, "interband_onset_eV": null, "reflectance_percent": {"450 nm": 70, "550 nm": 67, "633 nm": 70, "650 nm": 71}, "permittivity_at_633_nm": {"ε1": -13, "ε2": 21}, "dip_in_reflectance": {"wavelength_nm": 520, "reflectance_percent": 67}, "interband_ε2": {"0.5 eV": 125, "0.75 eV": 76, "1 eV": 51, "1.25 eV": 40, "1.5 eV": 30, "2 eV": 21, "3 eV": 12, "5 eV": 3.4}, "plasmonic_quality_−ε1/ε2_at_633_nm": 0.63, "colour_CIELAB": {"L*": 86, "a*": 2, "b*": -1, "C*": 2}, "sunlight_absorbed_by_an_opaque_piece_percent": 26, "daylight_through_a_10_nm_film_percent": 19, "width_of_hyperbolic_range_eV": 0.0, "absorption_of_a_small_sphere_in_water_um2_per_um3": {"400 to 700 nm": 12, "700 to 1350 nm": 2.9}, "mean_interband_ε2_from_800_to_2500_nm": 59}, "ground_state": {"method": "r²SCAN", "program": "dft", "energy_above_hull_meV_per_atom": 75, "magnetic_order": "none"}, "notes_on_the_results": {"notes": ["The free electrons' plasma energy is 4.95 eV (5.4 across c and 4.0 along c). The plasmon is given for light polarised across c, where the crystal conducts best. With the transitions between bands, the lowest plasmon lies at 11.32 eV, where that polarisation's ε₁ rises through zero and ε₂, with the free electrons' part, is 0.15.", "For light polarised across c, the ε₂ of the transitions between bands is already over 1 at 0.3 eV, the lowest energy that is looked at, so no onset is given. A clear window, in which it stays under 1 just above the plasmon, is looked for only where the plasmon lies under 5 eV.", "At 633 nm, by axis, ε is −17 + 17i across c and −5.3 + 29i along c. Depending on the polarisation, it reflects 74% across c and 63% along c, a contrast of 11 points.", "The absorption of a small sphere of it in water has no strong, clear peak between 0.5 and 5 eV, but rises to 109 μm² per μm³ by 5 eV. The sphere's plasmon needs ε₁ near −3.5 and a small ε₂."]}, "run_times": {"this_property": ["r²SCAN single point with independent-particle optics (9 atoms, 336 k-points, 136 bands, k·p interpolation between the k-points): 2.1 min on 4 vCPUs (Intel Xeon)."]}}